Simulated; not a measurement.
{"material": "amorphous SiO₂/largely crystalline HfO₂ with an oxide layer of 50% Pr and 50% Ti, at 3.6×10¹⁴ cations/cm²", "family": "thinner and thicker dipole layers between amorphous silica and largely crystalline hafnia", "design": {"dopant": "Pr", "codopant": "Ti", "share": 50, "cations": 4}, "added_cations_1e14_per_cm2": {"Pr": 1.81, "Ti": 1.81}, "method": "Learned potentials made this structure. NEP89 quenched the two films, and PET-MAD relaxed them, and then, with every mass set to 25 u, melted the middle of the stack at 5000 K, held it at 3200 K for 4.5 ps, cooled it to 1400 K in 9 ps and then to 100 K, and relaxed it. r²SCAN in our DFT code at 500 eV (PAW, Γ point, dipole correction) then relaxed it for up to 12 steps, towards 0.12 eV/Å. Atoms tagged 0 stayed where the potentials put them, and those tagged 2 moved as one body. The undoped stacks' and crystalline oxides' values were calculated beforehand in our DFT code, with the same PAW files. A threshold shift is the vacuum step of a blank, which is the same stack with a layer of HfO₂, less this stack's. The learned potential is poor for open 4f shells, so it melted La in place of Pr, and only the DFT relaxation tells the two apart. There Pr is trivalent, with its 4f electrons held in the core, so their levels are left out of the gap. The blank's layer has as many cations as this one. What HSE06 adds to the blank is taken from a blank with eight. No cell was tested for whether bonds still join the silica to the hafnia.", "check_against_measurements": "At this dose the method failed its check. With La, Al and Y, mean shifts from the blank were 0.165 V off, where predicting no shift gives 0.166, though the three came out in the measured order. From the stack with no layer, which wasn't the check's zero, they were 0.05 V off. The measured values were interpolated or scaled from other doses, and the other elements and quantities are unchecked at this one. No measured shift was compared for Pr. Measured with Ti alone, in other stacks: about +0.25 V for 1 nm of its oxide (Maeng et al., Applied Physics Letters 96, 082905, 2010).", "limits": "There is no silicon channel, gate metal or fixed charge, and the layer was put at the interface by hand. The potentials have no explicit long-range electrostatics. PET-MAD's energies favour large dipoles more than r²SCAN's do, so it probably exaggerates differences between layers. The slab's free faces can set its gap. The melt's height is fixed by an assumed volume for each oxide, which the added thickness mostly repeats.", "note": "This is one small glass. Its step scatters from glass to glass by 0.6 to 1.2 V, depending on the layer, so only the mean of many is a prediction. A state's shares are as our DFT code divides it among the atoms, and another division would give other shares.", "caution": "Some of these results are doubtful; see the notes after them.", "zero_of_the_shifts": "The blank only adds HfO₂ to HfO₂, which should shift nothing, yet its vacuum step lies 0.21 ± 0.05 V from that of the stack with no layer, for an unknown cause. So the zero of these shifts is unsure by about that much, and those from the blank were mostly more negative than the measured ones.", "threshold_shift_of_all_cells_V": {"mean": -0.266, "standard_error": 0.067, "cells": 128, "mean_from_the_stack_with_no_layer": -0.053}, "r2SCAN": {"vacuum_step_hafnia_less_silica_eV": -1.927, "slab_gap_eV": 3.065, "highest_filled_state_shares": {"O": 0.94, "Si": 0.02, "Hf": 0.04, "Ti": 0.0, "Pr": 0.0}, "lowest_empty_state_shares": {"O": 0.23, "Si": 0.01, "Hf": 0.09, "Ti": 0.67, "Pr": 0.0}, "threshold_shift_V": 0.74, "largest_force_left_eV_per_angstrom": 0.087, "dopants": {"Pr": {"effective_coordination_number": 5.14, "oxygen_bond_angstrom": 2.418, "share_of_its_oxygens_on_Si": 0.67, "share_of_its_oxygens_on_Hf": 0.58}, "Ti": {"effective_coordination_number": 3.92, "oxygen_bond_angstrom": 1.869, "share_of_its_oxygens_on_Si": 0.44, "share_of_its_oxygens_on_Hf": 0.67}}, "Si_O_Si_bridges": 42, "oxygens_on_one_Si": 13, "O_O_bonds": 0}, "structure_from_the_learned_potentials": {"cell_angstrom": [10.5, 10.5, 28.0], "elements": "O O O O O O Si O O O O O Si Si O O Si O O Si O O Si Si O O O Si O Si Si O O O O O Si O O O Si O O Si Si Si O Si Si Si Si Si O O Si Si O O O O O Si O O Si O O O O O O O Hf O Hf Hf O Hf Hf Hf O Hf O O O O O O O Hf Hf O Hf Hf O O O O Hf O O O Hf O O O O Hf O O O O O Hf O O O Hf Hf Hf O Hf O O O Hf Hf O O O O O O O O O O Hf Hf O O O Hf O O O Ti O O Pr Pr O Ti O O", "tags": "11011101000011110100001111110101011001101010001011111001111110011000000121112121222212212121211121221121211211122111211112222122112212222121112211111111111", "positions_angstrom": [[7.833, 3.974, 15.031], [2.188, 0.848, 12.286], [5.738, 10.232, 6.361], [5.279, 4.737, 13.435], [3.673, 3.084, 12.07], [4.583, 1.025, 13.555], [6.43, 6.566, 7.589], [1.508, 5.729, 11.817], [1.25, 0.537, 7.474], [0.655, 1.933, 5.354], [3.642, 8.702, 6.799], [6.142, 5.999, 9.111], [2.099, 8.6, 16.065], [5.079, 6.732, 10.134], [10.046, 1.377, 9.164], [4.308, 0.85, 10.81], [0.728, 7.141, 7.99], [2.28, 1.962, 9.461], [9.621, 7.134, 5.444], [8.644, 1.46, 8.328], [10.139, 5.967, 7.748], [3.02, 0.403, 5.681], [4.946, 4.212, 11.976], [8.76, 0.413, 12.291], [8.215, 4.51, 10.641], [8.197, 1.816, 11.632], [9.727, 6.754, 11.087], [0.621, 6.142, 15.628], [0.461, 9.756, 5.248], [6.878, 8.211, 12.268], [0.999, 1.764, 8.511], [4.525, 5.494, 11.037], [2.16, 6.698, 7.338], [1.108, 7.281, 9.541], [6.059, 3.288, 11.232], [4.944, 6.432, 6.875], [1.363, 0.512, 5.858], [7.653, 2.446, 9.174], [7.808, 9.556, 11.984], [7.773, 0.113, 8.102], [3.21, 0.587, 9.632], [8.379, 9.39, 5.932], [6.318, 8.442, 13.804], [7.14, 9.61, 6.989], [4.124, 10.233, 6.738], [3.674, 7.267, 7.51], [0.675, 9.19, 16.703], [10.28, 2.947, 6.338], [0.855, 7.028, 11.12], [8.67, 5.706, 11.64], [1.26, 10.054, 11.697], [7.552, 2.998, 10.688], [10.156, 3.188, 14.585], [0.056, 8.493, 7.395], [9.87, 8.713, 5.942], [3.748, 1.395, 12.246], [10.225, 0.142, 11.613], [1.228, 8.423, 11.886], [5.844, 9.395, 18.632], [9.338, 4.708, 12.765], [8.817, 0.72, 13.919], [9.252, 5.818, 6.391], [8.962, 2.128, 6.876], [5.744, 7.919, 11.089], [9.19, 4.497, 14.352], [9.746, 4.379, 5.748], [3.961, 7.389, 9.105], [6.796, 8.162, 7.652], [7.65, 5.815, 6.797], [4.055, 0.388, 8.232], [0.745, 3.134, 7.654], [2.074, 10.043, 10.176], [5.226, 6.687, 21.221], [8.704, 4.251, 19.245], [6.827, 3.87, 18.762], [0.119, 7.956, 18.564], [5.226, 2.803, 22.695], [6.936, 0.539, 18.066], [3.476, 4.099, 22.325], [4.0, 0.835, 15.478], [1.726, 2.804, 22.697], [6.978, 9.35, 22.322], [10.476, 0.321, 20.936], [6.976, 2.85, 20.74], [8.744, 1.238, 19.039], [5.229, 8.056, 22.692], [5.226, 10.496, 22.747], [7.18, 2.584, 17.278], [3.474, 2.849, 20.74], [1.477, 3.03, 16.124], [3.476, 9.35, 22.322], [9.219, 9.336, 18.453], [6.974, 4.1, 22.325], [3.513, 2.335, 18.573], [5.46, 1.663, 19.086], [1.623, 1.599, 19.1], [3.476, 0.322, 20.933], [8.243, 0.333, 16.422], [8.724, 6.686, 21.223], [10.48, 8.1, 20.736], [2.228, 2.268, 14.499], [5.818, 0.194, 16.092], [10.477, 9.347, 22.324], [1.516, 4.846, 15.245], [3.478, 5.572, 20.936], [1.529, 7.382, 15.16], [0.179, 1.239, 16.436], [1.726, 6.686, 21.22], [2.995, 7.98, 17.325], [3.008, 9.661, 15.31], [3.586, 0.335, 17.816], [8.727, 8.055, 22.694], [8.726, 10.496, 22.752], [10.494, 4.729, 18.699], [2.034, 4.053, 18.091], [0.189, 6.28, 17.207], [10.477, 2.847, 20.743], [8.784, 2.3, 16.03], [0.067, 0.4, 18.391], [3.514, 5.667, 18.184], [0.708, 9.925, 13.884], [5.228, 1.436, 21.222], [3.478, 8.099, 20.738], [1.726, 5.245, 22.748], [5.226, 5.246, 22.749], [6.937, 7.498, 18.481], [1.726, 1.436, 21.224], [8.728, 2.805, 22.697], [6.819, 5.607, 17.725], [4.707, 4.133, 18.731], [8.723, 5.246, 22.751], [6.975, 5.572, 20.935], [1.625, 6.439, 19.181], [6.98, 8.1, 20.737], [1.726, 8.054, 22.691], [6.979, 0.324, 20.934], [1.727, 10.495, 22.75], [3.663, 9.16, 18.794], [10.475, 4.1, 22.326], [3.48, 2.52, 16.588], [4.986, 6.956, 19.085], [8.868, 6.866, 19.115], [8.728, 1.437, 21.226], [10.474, 5.572, 20.937], [8.824, 8.75, 14.934], [9.669, 5.931, 14.928], [7.164, 9.317, 15.299], [4.131, 5.681, 16.392], [10.065, 3.537, 17.133], [6.021, 5.824, 15.284], [1.431, 3.687, 12.818], [7.556, 6.68, 12.339], [10.084, 10.108, 15.085], [6.826, 8.015, 16.524], [1.501, 9.428, 19.082]]}, "structure_after_r2SCAN": {"cell_angstrom": [10.5, 10.5, 28.0], "elements": "O O O O O O Si O O O O O Si Si O O Si O O Si O O Si Si O O O Si O Si Si O O O O O Si O O O Si O O Si Si Si O Si Si Si Si Si O O Si Si O O O O O Si O O Si O O O O O O O Hf O Hf Hf O Hf Hf Hf O Hf O O O O O O O Hf Hf O Hf Hf O O O O Hf O O O Hf O O O O Hf O O O O O Hf O O O Hf Hf Hf O Hf O O O Hf Hf O O O O O O O O O O Hf Hf O O O Hf O O O Ti O O Pr Pr O Ti O O", "tags": "11011101000011110100001111110101011001101010001011111001111110011000000121112121222212212121211121221121211211122111211112222122112212222121112211111111111", "positions_angstrom": [[7.919, 4.022, 14.878], [2.173, 0.931, 12.192], [5.738, 10.232, 6.361], [5.369, 4.663, 13.339], [3.65, 3.094, 12.023], [4.658, 1.034, 13.418], [6.43, 6.566, 7.589], [1.466, 5.664, 11.748], [1.25, 0.537, 7.474], [0.655, 1.933, 5.354], [3.642, 8.702, 6.799], [6.142, 5.999, 9.111], [2.227, 8.518, 15.777], [5.069, 6.724, 10.113], [10.041, 1.406, 9.169], [4.322, 0.829, 10.754], [0.728, 7.141, 7.99], [2.272, 1.94, 9.464], [9.621, 7.134, 5.444], [8.644, 1.46, 8.328], [10.139, 5.967, 7.748], [3.02, 0.403, 5.681], [4.935, 4.194, 11.896], [8.744, 0.448, 12.209], [8.106, 4.53, 10.535], [8.155, 1.843, 11.568], [9.715, 6.719, 10.953], [0.802, 6.071, 15.334], [0.461, 9.756, 5.248], [6.893, 8.196, 12.202], [0.999, 1.764, 8.511], [4.493, 5.494, 11.006], [2.16, 6.698, 7.338], [1.144, 7.278, 9.52], [5.982, 3.246, 11.107], [4.944, 6.432, 6.875], [1.363, 0.512, 5.858], [7.621, 2.447, 9.11], [7.772, 9.587, 11.972], [7.773, 0.113, 8.102], [3.184, 0.54, 9.623], [8.379, 9.39, 5.932], [6.295, 8.358, 13.728], [7.14, 9.61, 6.989], [4.124, 10.233, 6.738], [3.674, 7.267, 7.51], [0.771, 9.059, 16.369], [10.28, 2.947, 6.338], [0.842, 6.99, 11.076], [8.66, 5.687, 11.519], [1.212, 10.032, 11.766], [7.489, 3.003, 10.607], [10.224, 3.16, 14.391], [0.056, 8.493, 7.395], [9.87, 8.713, 5.942], [3.753, 1.402, 12.157], [10.185, 0.151, 11.516], [1.175, 8.372, 11.86], [5.894, 9.332, 18.411], [9.359, 4.62, 12.563], [8.887, 0.809, 13.832], [9.252, 5.818, 6.391], [8.962, 2.128, 6.876], [5.76, 7.906, 11.046], [9.273, 4.481, 14.157], [9.746, 4.379, 5.748], [3.961, 7.389, 9.105], [6.796, 8.162, 7.652], [7.65, 5.815, 6.797], [4.055, 0.388, 8.232], [0.745, 3.134, 7.654], [2.072, 10.005, 10.214], [5.304, 6.621, 20.98], [8.749, 4.167, 19.062], [6.893, 3.8, 18.517], [0.268, 7.91, 18.269], [5.303, 2.737, 22.453], [6.947, 0.484, 17.814], [3.553, 4.033, 22.083], [3.974, 0.853, 15.285], [1.804, 2.738, 22.456], [7.054, 9.284, 22.081], [10.554, 0.254, 20.695], [7.053, 2.783, 20.499], [8.775, 1.184, 18.832], [5.306, 7.989, 22.451], [5.303, 10.43, 22.505], [7.244, 2.518, 17.033], [3.551, 2.782, 20.498], [1.535, 2.989, 15.997], [3.553, 9.284, 22.081], [9.348, 9.266, 18.21], [7.051, 4.033, 22.083], [3.587, 2.309, 18.361], [5.523, 1.607, 18.855], [1.699, 1.55, 18.866], [3.553, 0.255, 20.692], [8.304, 0.248, 16.234], [8.801, 6.62, 20.981], [10.557, 8.034, 20.495], [2.277, 2.032, 14.477], [5.885, 0.145, 15.887], [10.554, 9.281, 22.082], [1.642, 4.727, 14.977], [3.554, 5.506, 20.694], [1.746, 7.279, 14.853], [0.178, 1.17, 16.27], [1.803, 6.619, 20.979], [3.075, 7.954, 17.092], [3.112, 9.604, 15.04], [3.649, 0.31, 17.551], [8.804, 7.988, 22.452], [8.803, 10.43, 22.51], [10.481, 4.736, 18.45], [2.088, 4.02, 17.897], [0.371, 6.233, 16.905], [10.554, 2.781, 20.501], [8.826, 2.217, 15.757], [0.076, 0.397, 18.243], [3.589, 5.619, 17.974], [0.76, 9.964, 13.627], [5.304, 1.37, 20.981], [3.554, 8.033, 20.496], [1.803, 5.179, 22.506], [5.303, 5.179, 22.508], [7.034, 7.416, 18.269], [1.803, 1.37, 20.983], [8.805, 2.739, 22.456], [6.925, 5.548, 17.49], [4.79, 4.094, 18.538], [8.8, 5.179, 22.509], [7.052, 5.506, 20.694], [1.706, 6.419, 18.95], [7.057, 8.034, 20.496], [1.803, 7.988, 22.45], [7.056, 0.258, 20.693], [1.804, 10.429, 22.509], [3.71, 9.145, 18.557], [10.552, 4.033, 22.085], [3.603, 2.57, 16.413], [5.094, 6.873, 18.86], [9.039, 6.734, 18.835], [8.805, 1.371, 20.984], [10.551, 5.506, 20.695], [8.868, 8.785, 14.652], [9.843, 5.916, 14.638], [7.179, 9.312, 15.143], [4.214, 5.668, 16.205], [10.111, 3.503, 16.917], [6.127, 5.849, 15.09], [1.415, 3.577, 12.645], [7.606, 6.68, 12.296], [10.158, 10.043, 14.918], [6.956, 7.981, 16.35], [1.581, 9.398, 18.825]]}, "notes_on_the_results": {"known_limit": "Where our DFT code holds a lanthanide's 4f shell in the core, it uses pslibrary's PAW files with an added f projector. That projector was set by agreement with VASP, so a repeat in VASP isn't wholly independent. "}, "run_times": ["melt and quench of 2 cells with the learned potential PET-MAD, 64 runs (155 atoms): 2,982 to 7,378 s each on 4 vCPUs (AMD EPYC, Intel Xeon).", "r²SCAN relaxation in our DFT code, 128 runs (155 atoms): 131 to 1,157 s each on 16 vCPUs (AMD EPYC, Intel Xeon).", "HSE06 single point in our DFT code, 4 runs (155 atoms): 582 to 663 s each on 16 vCPUs (AMD EPYC)."]}